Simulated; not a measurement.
{"formula": "Ca2RhPd3Ge4", "space_group": "P-4m2", "property": "electric field gradients and quadrupole couplings", "method": {"name": "r²SCAN", "program": "our DFT code", "known_error": "In our tests on 74 crystals, 83 quadrupole couplings of various elements lay typically 10% from the measured ones, and within 25% four times in five, though small ones can be far off."}, "notes": ["The gradients are for atoms at rest. Vzz is the tensor's principal value of largest size. A coupling is the size of eQVzz/h, for the isotope's tabulated quadrupole moment Q (Stone, IAEA, INDC(NDS)-0833, 2021). A site's number counts its element's sites in the structure's order."], "caution": "Some of these results are doubtful; see the notes after them.", "values": {"sites": {"Ca": {"Vzz_1e21_V_per_m2": 0.8, "asymmetry": 0.22, "Vzz_axis": "along c", "isotope": "43Ca", "quadrupole_coupling_size_MHz": 0.79, "highest_NQR_line_MHz": 0.168}, "Rh": {"Vzz_1e21_V_per_m2": -0.99, "asymmetry": 0.0}, "Pd1": {"Vzz_1e21_V_per_m2": 3.29, "asymmetry": 0.0, "isotope": "105Pd", "quadrupole_coupling_size_MHz": 52.5, "highest_NQR_line_MHz": 15.8}, "Pd2": {"Vzz_1e21_V_per_m2": -3.25, "asymmetry": 0.03, "isotope": "105Pd", "quadrupole_coupling_size_MHz": 51.8, "highest_NQR_line_MHz": 15.5}, "Ge1": {"Vzz_1e21_V_per_m2": -9.96, "asymmetry": 0.0, "isotope": "73Ge", "quadrupole_coupling_size_MHz": 47.2, "highest_NQR_line_MHz": 7.87}, "Ge2": {"Vzz_1e21_V_per_m2": -10.2, "asymmetry": 0.0, "isotope": "73Ge", "quadrupole_coupling_size_MHz": 48.6, "highest_NQR_line_MHz": 8.09}, "Ge3": {"Vzz_1e21_V_per_m2": -4.47, "asymmetry": 0.86, "isotope": "73Ge", "quadrupole_coupling_size_MHz": 21.2, "highest_NQR_line_MHz": 3.31}}}, "structure": {"cell": {"a": 4.153, "c": 10.658}, "sites": [["Ca", "2g", 0, 0.5, 0.2524], ["Rh", "1a", 0, 0, 0], ["Pd", "1b", 0.5, 0.5, 0], ["Pd", "2g", 0, 0.5, 0.6382], ["Ge", "1c", 0.5, 0.5, 0.5], ["Ge", "1d", 0, 0, 0.5], ["Ge", "2g", 0, 0.5, 0.8709]], "relaxed_in": "r²SCAN", "starting_structure": "a calculated one from the Alexandria database"}, "ground_state": {"method": "r²SCAN", "program": "our DFT code", "energy_above_hull_meV_per_atom": 40, "magnetic_order": "none"}, "notes_on_the_results": {"notes": ["The gradient at Pd1 and Pd2 is what is left of large parts that cancel. In our repeats of gradients over 0.3 × 10²¹ V/m² that passed our other checks, our DFT code's and VASP's sizes differed by over a quarter at 3 of 36 sites of Pd and 12 of 55 of Pt.", "At Rh, Pd1, Pd2, Ge1, Ge2 and Ge3, a coarser mesh of k-points may change the gradient by up to a quarter, or by 0.04 × 10²¹ V/m² where it is small.", "Where the asymmetry is near 1, Vzz's sign and axis say little."]}, "run_times": {"this_property": ["Our DFT code, r²SCAN single point with electric field gradients (10 atoms, 2,250 k-points): 28 s on 16 vCPUs (AMD EPYC).", "Our DFT code, r²SCAN single point with electric field gradients (10 atoms, 968 k-points): 50 s on 4 vCPUs (AMD EPYC).", "Together these used 11 vCPU-minutes."]}}